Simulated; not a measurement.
{"formula": "CaZn11Ga", "space_group": "C2/m", "property": "Bader charges", "method": {"name": "r²SCAN, with Bader's analysis of the density", "program": "our DFT code", "known_error": "In our tests on over 100 crystals, our DFT code's and VASP's mean charges of an element differed by 0.01 e in the median, and by about 0.3 e at most, in perchlorates, where our DFT code's match a calculation with all the electrons."}, "notes": ["Sites are numbered by element in the order of the structure's list, and are given only where an element's atoms differ by 0.05 e or more.", "A Bader charge is not an oxidation state: in a salt it's usually smaller, and in an alloy it also counts how the atoms share the space.", "Our own script averages the atoms' charges, and gives any maximum of the density on a bond between two like atoms of a non-metal or metalloid to those atoms.", "Electrons between the atoms, as in an electride, count as an atom's unless the density has a maximum there."], "structure": {"cell": {"a": 5.195, "b": 12.462, "c": 6.749, "beta": 112.45}, "sites": [["Ca", "2a", 0, 0, 0], ["Zn", "2c", 0, 0, 0.5], ["Zn", "4e", 0.25, 0.25, 0], ["Zn", "8j", 0.1126, 0.389, 0.2192], ["Zn", "8j", 0.1644, 0.1791, 0.3542], ["Ga", "2d", 0, 0.5, 0.5]], "relaxed_in": "r²SCAN", "starting_structure": "a calculated one from the Alexandria database"}, "values": {"mean_charges_e": {"Ca": 1.34, "Zn": -0.1, "Ga": -0.25}, "charges_of_unlike_sites_e": {"Zn1": -0.13, "Zn2": -0.13, "Zn3": -0.14, "Zn4": -0.04}, "mean_basin_volumes_Å3": {"Ca": 13.8, "Zn": 15.6, "Ga": 17.1}}, "ground_state": {"method": "r²SCAN", "program": "our DFT code", "energy_above_hull_meV_per_atom": 61, "magnetic_order": "none"}, "run_times": {"this_property": ["Our DFT code, r²SCAN single point with Bader charges (13 atoms, 450 k-points): 24 s on 16 vCPUs (AMD EPYC)."]}}